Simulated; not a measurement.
{"formula": "ScIrH3", "space_group": "Cmcm", "property": "orbital make-up of the electronic states", "method": {"name": "r²SCAN, with Löwdin's projections of the states", "program": "our DFT code", "known_error": "In our tests on 61 crystals, our DFT code and VASP agreed within 0.05 eV on a centre and 1 point on a share nine times in ten, but another choice of orbitals often changes a share by 10 to 60% of itself, and typically moves a centre by 0.1 eV, or by 0.3 for an early metal's d and 0.7 for a metal's p."}, "notes": ["Our DFT code projects the states on free atoms' orbitals, made orthogonal by Löwdin's method, and our own script averages over energy, so counts and shares are approximate.", "A shell's centre is the mean energy of the middle 80% of its filled states, over all its element's atoms, and its marks are the means around their 10% and 90% points. Its count includes its share of the bonds, so a formally empty shell has one too.", "Energies are from the Fermi level, and states are counted down to −12 eV, or −17 for Sc 3d. A shell may have gaps between its marks, so its centre is a mean and needn't be a level. Weight in a distant band can pull a mark far out, and the centre too.", "Densities of states are of both spins, and are converged to about 5%, except beside narrow peaks and in dips. Those at the Fermi level are averaged over about 0.1 eV, so beside a steep edge they take in its tail.", "The rest of the states lies in shells that aren't named, such as most elements' outer s, or in no orbital, as between the atoms. Most metals' empty p shells aren't projected on, so their neighbours' counts and shares take in part of that weight.", "The d shell of Sc is wide enough to take in part of the neighbours' states, so its weight in the filled states and at the Fermi level can be too high.", "These states are calculated without spin–orbit coupling, which would split Ir 5d."], "values": {"filled_shells": {"Sc 3d": {"electrons_per_atom": 1.8, "centre_eV": -3.87, "lower_mark_eV": -7.7, "upper_mark_eV": -1.2}, "Ir 5d": {"electrons_per_atom": 8.0, "centre_eV": -3.79, "lower_mark_eV": -7.2, "upper_mark_eV": -2.0}, "H 1s": {"electrons_per_atom": 1.2, "centre_eV": -6.9, "lower_mark_eV": -9.3, "upper_mark_eV": -2.4}}, "states_at_the_fermi_level_per_eV_per_atom": 0.1, "mean_states_per_eV_per_atom_in_ranges_from_the_fermi_level": {"−1.5 to 0 eV": 0.1, "−0.3 to 0 eV": 0.091, "0 to 0.3 eV": 0.13, "0 to 1.5 eV": 0.35}, "shares_at_the_fermi_level_percent": {"Sc 3d": 51, "Ir 5d": 31, "H 1s": 9, "the rest": 8}, "states_at_the_fermi_level_per_eV_per_atom_of_its_element": {"Sc 3d": 0.26, "Ir 5d": 0.16, "H 1s": 0.016}}, "structure": {"cell": {"a": 3.684, "b": 10.816, "c": 4.439}, "sites": [["Sc", "4c", 0, 0.1235, 0.25], ["Ir", "4c", 0, 0.4159, 0.25], ["H", "4c", 0, 0.914, 0.25], ["H", "8f", 0, 0.308, 0.5127]], "relaxed_in": "r²SCAN", "starting_structure": "a calculated one, made by putting other elements into a structure from the Materials Project or the Crystallography Open Database and relaxing it with the learned potential PET-OMat"}, "ground_state": {"method": "r²SCAN", "program": "our DFT code", "energy_above_hull_meV_per_atom": 0, "magnetic_order": "none"}, "notes_on_the_results": {"notes": ["Within 1.5 eV of the Fermi level the density of states, per eV and atom and averaged over about 0.1 eV, is highest (0.64) at +0.90 eV. Within 1.5 eV of the Fermi level it is lowest (0.071) at −0.75 eV."]}, "run_times": {"this_property": ["Our DFT code, r²SCAN single point with density of states (10 atoms, 800 k-points, 5,415-point k-mesh for the density of states): 21 s on 16 vCPUs (Intel Xeon)."]}}